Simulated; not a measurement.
{"formula": "Ba3Si4", "space_group": "P4_2/mnm", "property": "shifts of the vibrations at Γ with pressure", "method": {"name": "harmonic modes at Γ, from force constants by perturbation theory in r²SCAN, in cells with 1% less and more volume, with the shape and atoms relaxed", "program": "The DFT code, with our own scripts for the modes and their slopes", "known_error": "In our tests on 14 insulators without moments, half of 62 measured slopes, all under 10 cm⁻¹ per GPa, were met within 0.4, and nine in ten within 1.1."}, "notes": ["A Grüneisen parameter is −d ln ν/d ln V, and a slope is that times the frequency over the bulk modulus, both at zero pressure and 0 K.", "In our tests, two codes' Grüneisen parameters differed by up to 0.15 for lines above 170 cm⁻¹, and mostly by up to 0.4 for those from 90 to 150, and none under 90 was compared. For a line near 90 cm⁻¹ that pressure softens fast, they were −5.9 and −4.4.", "Polar modes are taken at their transverse frequencies."], "caution": "The crystal's structure or ground state is in some doubt; see the notes after the results.", "structure": {"cell": {"a": 8.585, "c": 11.909}, "sites": [["Ba", "4d", 0, 0.5, 0.25], ["Ba", "4e", 0, 0, 0.1689], ["Ba", "4f", 0.3368, 0.3368, 0], ["Si", "8i", 0.1027, 0.7003, 0], ["Si", "8j", 0.2006, 0.2006, 0.3546]], "relaxed_in": "r²SCAN", "starting_structure": "a calculated one from the Materials Project"}, "values": {"highest_mode_slope_cm-1_per_GPa": 4.8, "highest_mode_gruneisen_parameter": 0.39, "least_gruneisen_parameter_of_modes_from_50_cm-1": -0.1, "modes": [{"frequency_cm-1": 51, "symmetry": "Eg", "allowed_in": "Raman", "gruneisen_parameter": 0.6, "slope_cm-1_per_GPa": 0.8, "kinetic_energy_and_motion": "Ba 90%"}, {"frequency_cm-1": 52, "symmetry": "B1g", "allowed_in": "Raman", "gruneisen_parameter": 2.9, "slope_cm-1_per_GPa": 4.2, "kinetic_energy_and_motion": "Ba 92%"}, {"frequency_cm-1": 55, "symmetry": "B1u", "allowed_in": "neither Raman nor infrared", "gruneisen_parameter": 1.1, "slope_cm-1_per_GPa": 1.7, "kinetic_energy_and_motion": "Ba 91%"}, {"frequency_cm-1": 56, "symmetry": "Eu", "allowed_in": "infrared", "gruneisen_parameter": 1.5, "slope_cm-1_per_GPa": 2.4, "kinetic_energy_and_motion": "Ba 93%"}, {"frequency_cm-1": 66, "symmetry": "A2g", "allowed_in": "neither Raman nor infrared", "gruneisen_parameter": 2.5, "slope_cm-1_per_GPa": 4.6, "kinetic_energy_and_motion": "Ba 100%"}, {"frequency_cm-1": 66, "symmetry": "Eg", "allowed_in": "Raman", "gruneisen_parameter": 1.4, "slope_cm-1_per_GPa": 2.6, "kinetic_energy_and_motion": "Ba 94%"}, {"frequency_cm-1": 68, "symmetry": "B1g", "allowed_in": "Raman", "gruneisen_parameter": 0.8, "slope_cm-1_per_GPa": 1.6, "kinetic_energy_and_motion": "Ba 89%"}, {"frequency_cm-1": 71, "symmetry": "Eu", "allowed_in": "infrared", "gruneisen_parameter": 0.3, "slope_cm-1_per_GPa": 0.6, "kinetic_energy_and_motion": "Ba 85%, Si 15%"}, {"frequency_cm-1": 71, "symmetry": "Eg", "allowed_in": "Raman", "gruneisen_parameter": 1.4, "slope_cm-1_per_GPa": 2.9, "kinetic_energy_and_motion": "Ba 95%"}, {"frequency_cm-1": 73, "symmetry": "Eu", "allowed_in": "infrared", "gruneisen_parameter": 1.6, "slope_cm-1_per_GPa": 3.2, "kinetic_energy_and_motion": "Ba 91%"}, {"frequency_cm-1": 74, "symmetry": "Eu", "allowed_in": "infrared", "gruneisen_parameter": 1.8, "slope_cm-1_per_GPa": 3.7, "kinetic_energy_and_motion": "Ba 97%"}, {"frequency_cm-1": 74, "symmetry": "A1u", "allowed_in": "neither Raman nor infrared", "gruneisen_parameter": 2.1, "slope_cm-1_per_GPa": 4.4, "kinetic_energy_and_motion": "Ba 99%"}, {"frequency_cm-1": 77, "symmetry": "A1g", "allowed_in": "Raman", "gruneisen_parameter": 1.2, "slope_cm-1_per_GPa": 2.6, "kinetic_energy_and_motion": "Ba 94%"}, {"frequency_cm-1": 78, "symmetry": "B2g", "allowed_in": "Raman", "gruneisen_parameter": 1.6, "slope_cm-1_per_GPa": 3.4, "kinetic_energy_and_motion": "Ba 100%"}, {"frequency_cm-1": 81, "symmetry": "A2u", "allowed_in": "infrared", "gruneisen_parameter": 1.6, "slope_cm-1_per_GPa": 3.7, "kinetic_energy_and_motion": "Ba 99%"}, {"frequency_cm-1": 83, "symmetry": "A2u", "allowed_in": "infrared", "gruneisen_parameter": 0.8, "slope_cm-1_per_GPa": 1.9, "kinetic_energy_and_motion": "Ba 91%"}, {"frequency_cm-1": 83, "symmetry": "Eg", "allowed_in": "Raman", "gruneisen_parameter": 0.4, "slope_cm-1_per_GPa": 0.9, "kinetic_energy_and_motion": "Ba 85%"}, {"frequency_cm-1": 88, "symmetry": "A1g", "allowed_in": "Raman", "gruneisen_parameter": 0.1, "slope_cm-1_per_GPa": 0.3, "kinetic_energy_and_motion": "Ba 79%, Si 21%"}, {"frequency_cm-1": 88, "symmetry": "B2g", "allowed_in": "Raman", "gruneisen_parameter": 1.2, "slope_cm-1_per_GPa": 2.9, "kinetic_energy_and_motion": "Ba 99%"}, {"frequency_cm-1": 91, "symmetry": "Eg", "allowed_in": "Raman", "gruneisen_parameter": 1.3, "slope_cm-1_per_GPa": 3.2, "kinetic_energy_and_motion": "Ba 99%"}, {"frequency_cm-1": 94, "symmetry": "B1u", "allowed_in": "neither Raman nor infrared", "gruneisen_parameter": 1.5, "slope_cm-1_per_GPa": 3.9, "kinetic_energy_and_motion": "Ba 98%"}, {"frequency_cm-1": 98, "symmetry": "Eu", "allowed_in": "infrared", "gruneisen_parameter": 0.8, "slope_cm-1_per_GPa": 2.1, "kinetic_energy_and_motion": "Ba 95%"}, {"frequency_cm-1": 109, "symmetry": "B2g", "allowed_in": "Raman", "gruneisen_parameter": 1.1, "slope_cm-1_per_GPa": 3.2, "kinetic_energy_and_motion": "Ba 97%"}, {"frequency_cm-1": 134, "symmetry": "Eg", "allowed_in": "Raman", "gruneisen_parameter": 1.8, "slope_cm-1_per_GPa": 6.6, "kinetic_energy_and_motion": "Si 85%; turns Si₄ groups"}, {"frequency_cm-1": 135, "symmetry": "Eu", "allowed_in": "infrared", "gruneisen_parameter": 1.8, "slope_cm-1_per_GPa": 6.9, "kinetic_energy_and_motion": "Si 87%"}, {"frequency_cm-1": 138, "symmetry": "A2u", "allowed_in": "infrared", "gruneisen_parameter": 1.5, "slope_cm-1_per_GPa": 5.8, "kinetic_energy_and_motion": "Si 91%; turns Si₄ groups"}, {"frequency_cm-1": 140, "symmetry": "Eu", "allowed_in": "infrared", "gruneisen_parameter": 2.1, "slope_cm-1_per_GPa": 8.1, "kinetic_energy_and_motion": "Si 72%, Ba 28%; shifts Si₄ groups"}, {"frequency_cm-1": 140, "symmetry": "B1g", "allowed_in": "Raman", "gruneisen_parameter": 2.0, "slope_cm-1_per_GPa": 7.7, "kinetic_energy_and_motion": "Si 82%, Ba 18%; shifts Si₄ groups"}, {"frequency_cm-1": 150, "symmetry": "A2g", "allowed_in": "neither Raman nor infrared", "gruneisen_parameter": 1.1, "slope_cm-1_per_GPa": 4.5, "kinetic_energy_and_motion": "Si 100%; shifts Si₄ groups"}, {"frequency_cm-1": 151, "symmetry": "B1u", "allowed_in": "neither Raman nor infrared", "gruneisen_parameter": 1.3, "slope_cm-1_per_GPa": 5.3, "kinetic_energy_and_motion": "Si 90%; turns Si₄ groups"}, {"frequency_cm-1": 156, "symmetry": "A1g", "allowed_in": "Raman", "gruneisen_parameter": 1.8, "slope_cm-1_per_GPa": 7.8, "kinetic_energy_and_motion": "Si 78%, Ba 22%; shifts Si₄ groups"}, {"frequency_cm-1": 157, "symmetry": "B1g", "allowed_in": "Raman", "gruneisen_parameter": 1.3, "slope_cm-1_per_GPa": 5.8, "kinetic_energy_and_motion": "Si 100%; turns Si₄ groups"}, {"frequency_cm-1": 158, "symmetry": "Eu", "allowed_in": "infrared", "gruneisen_parameter": 1.6, "slope_cm-1_per_GPa": 6.9, "kinetic_energy_and_motion": "Si 87%; turns Si₄ groups"}, {"frequency_cm-1": 158, "symmetry": "B2g", "allowed_in": "Raman", "gruneisen_parameter": 1.3, "slope_cm-1_per_GPa": 5.7, "kinetic_energy_and_motion": "Si 97%; shifts Si₄ groups"}, {"frequency_cm-1": 158, "symmetry": "Eg", "allowed_in": "Raman", "gruneisen_parameter": 1.7, "slope_cm-1_per_GPa": 7.7, "kinetic_energy_and_motion": "Si 85%"}, {"frequency_cm-1": 161, "symmetry": "A2g", "allowed_in": "neither Raman nor infrared", "gruneisen_parameter": 1.4, "slope_cm-1_per_GPa": 6.3, "kinetic_energy_and_motion": "Si 100%; turns Si₄ groups"}, {"frequency_cm-1": 162, "symmetry": "A2u", "allowed_in": "infrared", "gruneisen_parameter": 1.7, "slope_cm-1_per_GPa": 7.9, "kinetic_energy_and_motion": "Si 78%, Ba 22%"}, {"frequency_cm-1": 164, "symmetry": "B1u", "allowed_in": "neither Raman nor infrared", "gruneisen_parameter": 1.3, "slope_cm-1_per_GPa": 5.9, "kinetic_energy_and_motion": "Si 99%; shifts Si₄ groups"}, {"frequency_cm-1": 169, "symmetry": "Eg", "allowed_in": "Raman", "gruneisen_parameter": 1.5, "slope_cm-1_per_GPa": 7.2, "kinetic_energy_and_motion": "Si 93%; turns Si₄ groups"}, {"frequency_cm-1": 170, "symmetry": "A1u", "allowed_in": "neither Raman nor infrared", "gruneisen_parameter": 1.47, "slope_cm-1_per_GPa": 7.0, "kinetic_energy_and_motion": "Si 99%; turns Si₄ groups"}, {"frequency_cm-1": 171, "symmetry": "B2u", "allowed_in": "neither Raman nor infrared", "gruneisen_parameter": 1.32, "slope_cm-1_per_GPa": 6.3, "kinetic_energy_and_motion": "Si 100%; turns Si₄ groups"}, {"frequency_cm-1": 186, "symmetry": "Eu", "allowed_in": "infrared", "gruneisen_parameter": 0.61, "slope_cm-1_per_GPa": 3.2, "kinetic_energy_and_motion": "Si 95%; bends Si₄ groups"}, {"frequency_cm-1": 188, "symmetry": "B2g", "allowed_in": "Raman", "gruneisen_parameter": 0.53, "slope_cm-1_per_GPa": 2.8, "kinetic_energy_and_motion": "Si 100%; bends Si₄ groups"}, {"frequency_cm-1": 193, "symmetry": "A1g", "allowed_in": "Raman", "gruneisen_parameter": 0.59, "slope_cm-1_per_GPa": 3.2, "kinetic_energy_and_motion": "Si 95%; bends Si₄ groups"}, {"frequency_cm-1": 309, "symmetry": "Eg", "allowed_in": "Raman", "gruneisen_parameter": 0.85, "slope_cm-1_per_GPa": 7.3, "kinetic_energy_and_motion": "Si 100%; stretches Si–Si antisymmetrically"}, {"frequency_cm-1": 310, "symmetry": "A1g", "allowed_in": "Raman", "gruneisen_parameter": -0.1, "slope_cm-1_per_GPa": -0.9, "kinetic_energy_and_motion": "Si 100%; stretches Si–Si antisymmetrically"}, {"frequency_cm-1": 311, "symmetry": "B2g", "allowed_in": "Raman", "gruneisen_parameter": -0.05, "slope_cm-1_per_GPa": -0.4, "kinetic_energy_and_motion": "Si 99%; stretches Si–Si antisymmetrically"}, {"frequency_cm-1": 314, "symmetry": "Eu", "allowed_in": "infrared", "gruneisen_parameter": 0.21, "slope_cm-1_per_GPa": 1.8, "kinetic_energy_and_motion": "Si 100%; stretches Si–Si antisymmetrically"}, {"frequency_cm-1": 318, "symmetry": "A1u", "allowed_in": "neither Raman nor infrared", "gruneisen_parameter": 0.96, "slope_cm-1_per_GPa": 8.6, "kinetic_energy_and_motion": "Si 100%; stretches Si–Si antisymmetrically"}, {"frequency_cm-1": 319, "symmetry": "Eu", "allowed_in": "infrared", "gruneisen_parameter": 0.72, "slope_cm-1_per_GPa": 6.4, "kinetic_energy_and_motion": "Si 100%; stretches Si–Si"}, {"frequency_cm-1": 320, "symmetry": "B2u", "allowed_in": "neither Raman nor infrared", "gruneisen_parameter": 0.9, "slope_cm-1_per_GPa": 8.1, "kinetic_energy_and_motion": "Si 100%; stretches Si–Si antisymmetrically"}, {"frequency_cm-1": 325, "symmetry": "A2g", "allowed_in": "neither Raman nor infrared", "gruneisen_parameter": 0.77, "slope_cm-1_per_GPa": 7.0, "kinetic_energy_and_motion": "Si 100%; stretches Si–Si"}, {"frequency_cm-1": 326, "symmetry": "B1g", "allowed_in": "Raman", "gruneisen_parameter": 0.78, "slope_cm-1_per_GPa": 7.1, "kinetic_energy_and_motion": "Si 100%; stretches Si–Si"}, {"frequency_cm-1": 392, "symmetry": "Eg", "allowed_in": "Raman", "gruneisen_parameter": 0.76, "slope_cm-1_per_GPa": 8.4, "kinetic_energy_and_motion": "Si 100%; stretches Si–Si"}, {"frequency_cm-1": 394, "symmetry": "A2u", "allowed_in": "infrared", "gruneisen_parameter": 0.72, "slope_cm-1_per_GPa": 7.9, "kinetic_energy_and_motion": "Si 100%; stretches Si–Si"}, {"frequency_cm-1": 395, "symmetry": "B1u", "allowed_in": "neither Raman nor infrared", "gruneisen_parameter": 0.76, "slope_cm-1_per_GPa": 8.4, "kinetic_energy_and_motion": "Si 100%; stretches Si–Si"}, {"frequency_cm-1": 444, "symmetry": "B2g", "allowed_in": "Raman", "gruneisen_parameter": 0.32, "slope_cm-1_per_GPa": 4.0, "kinetic_energy_and_motion": "Si 100%; stretches Si–Si symmetrically"}, {"frequency_cm-1": 447, "symmetry": "A1g", "allowed_in": "Raman", "gruneisen_parameter": 0.35, "slope_cm-1_per_GPa": 4.4, "kinetic_energy_and_motion": "Si 100%; stretches Si–Si symmetrically"}, {"frequency_cm-1": 449, "symmetry": "Eu", "allowed_in": "infrared", "gruneisen_parameter": 0.39, "slope_cm-1_per_GPa": 4.8, "kinetic_energy_and_motion": "Si 100%; stretches Si–Si symmetrically"}], "bulk_modulus_GPa": 36, "percent_change_of_axes_for_1_percent_of_volume": {"a": 0.37, "c": 0.26}}, "ground_state": {"method": "r²SCAN", "program": "dft", "energy_above_hull_meV_per_atom": 0, "magnetic_order": "none"}, "notes_on_the_results": {"notes": ["A separate calculation of its harmonic spectrum, by frozen waves, found no imaginary mode at its own wavevectors.", "The remaining notes are on the crystal's structure and ground state.", "In r²SCAN, a gap as narrow as this crystal's is often half the real one, or less."]}, "run_times": {"this_property": ["r²SCAN relaxation in a fixed cell, 5 runs (28 atoms, 54 k-points): from 13 s (1 step) to 25 s (4 steps) on 16 vCPUs, summing to 97 s.", "r²SCAN DFPT Γ-point phonons with their ground state, 4 runs (28 atoms): from 2.6 min (54 k-points) to 7.7 min (245 k-points) on 16 vCPUs (AMD EPYC), summing to 22 min.", "Together these used 6.3 vCPU-hours."]}}